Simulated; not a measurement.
{"formula": "BiSc6O12", "space_group": "R-3", "property": "magnetic ground state among collinear orders", "method": {"name": "r²SCAN", "program": "dft", "known_error": "On oxides and halides that come out as metals without a U in our tests, it told rightly whether a magnet has a net moment or is an antiferromagnet in 25 of 44, and gave moments to 32 of 38 that have no magnetic order. Its competing phases and elements may have used one too. Put on one zero, their energies agreed within 0.13 meV per atom in nine of ten, but about one magnetic run in fifty ended in another state."}, "notes": ["The moments are spins alone, and a site's is that within a sphere whose radius is about 0.4 of its atom's shortest bond.", "A label such as O1 counts that element's sites, in the structure's order.", "The values with spin–orbit coupling rest on a further run, with no atom moved and the spins started along c. All the others leave it out.", "No start had opposed spins.", "Without a U, r²SCAN can turn an insulating oxide or halide with moments into a metal.", "r²SCAN can give a metal moments that are too large, or that the real one lacks, and can choose the wrong order."], "caution": "Some of these results are doubtful; see the notes after them.", "structure": {"cell": {"a": 9.409, "c": 8.756}, "sites": [["Bi", "3a", 0, 0, 0], ["Sc", "18f", 0.0328, 0.2478, 0.642], ["O", "18f", 0.0246, 0.202, 0.8799], ["O", "18f", 0.0253, 0.2124, 0.3925]], "relaxed_in": "r²SCAN", "starting_structure": "a calculated one from the Alexandria database"}, "values": {"magnetic_order": "ferromagnetic", "kind_of_order_is_decided_in_this_method": false, "net_moment_μB_per_formula_unit": 1.0, "magnetisation_T": 0.052, "site_moments_μB": {"O1": 0.07, "O2": 0.1}, "spin_polarisation_at_fermi_level_percent": -87, "whole_band_gap_of_the_insulating_spin_eV": 3.13, "with_spin_orbit": {"net_spin_moment_μB_per_formula_unit": 1.0}, "without_it_on_the_same_k_points": {"net_spin_moment_μB_per_formula_unit": 1.0}, "list_of_orders": [{"order": "parallel spins", "energy_meV_per_magnetic_atom": 0}, {"order": "no moments", "energy_meV_per_magnetic_atom": 1.9}]}, "ground_state": {"method": "r²SCAN", "program": "dft", "energy_above_hull_meV_per_atom": 73}, "notes_on_the_results": {"notes": ["By their coarse meshes of k-points, the list's energies can be several meV off.", "The polarisation is averaged over about 0.1 eV, and is negative since it favours the minority spin.", "The magnetic order is undecided, since the lowest states are too close to rank with confidence. One of them has no moments, and the values are for another.", "This is the lowest state found from two collinear starts. The list's distances and energies, per O, are from rougher runs with fewer k-points, on the structure relaxed from parallel spins. With the full k-points, and relaxed only where that promised a gain, the best other state lies 1.9 meV per O higher.", "The ground state's Fermi level lies about 0.2 eV below a gap of about 2.8 eV, with 1 hole between them for every 19 atoms. It is a half-metal, with its gap in the majority spin. The polarisation's average reaches an edge of that gap, so the polarisation isn't a half-metal's 100% in the other spin, and the crystal may only be near one."]}}